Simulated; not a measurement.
{"formula": "CuIn0.9Al0.1Te2", "space_group": "I-42d", "property": "random alloy", "of": {"alloy": "CuIn1-xAlxTe2", "x": 0.1}, "method": {"name": "r²SCAN+rVV10 on a special quasirandom cell of 80 atoms, at 0 K and without the entropy of mixing; the gap is HSE06's without spin–orbit coupling, self-consistent on one k-point, plus what a dense mesh adds in the end members, and with degenerate band edges averaged", "program": "The DFT code, and icet 4.0 for the arrangement", "known_error": "In our tests on 14 alloys of tetrahedral semiconductors, the gap (with spin–orbit coupling, where that was calculated) was on average 0.2 eV narrower than the measured one (mostly at low temperature); and six alloys' interaction parameters lay on average 0.03 eV from those fitted to phase diagrams, usually above."}, "notes": ["In our tests two codes' mixing energies differed by up to 1.3 meV per atom, which here would be 0.06 eV in the interaction parameter.", "The cell holds only 2 Al atoms, so it is a rough stand-in for a random alloy, above all for the bowing.", "The distances are means over each shared site's 4 nearest atoms.", "The formation energy is relative to fcc Cu, fcc Al, fcc In and trigonal Te.", "Coordinates of k are in the reciprocal axes of the conventional cell."], "values": {"band_gap_eV": 1.13, "band_gap_with_spin_orbit_eV": 0.95, "gap_type": "direct", "valence_top_at": "Γ", "conduction_bottom_at": "Γ", "gaps_to_the_conduction_edge_at_other_points_eV": {"zone-boundary point k = (0.5, 0.5, 0)": 1.5}, "bowing_at_this_x_eV": 0.23, "end_members_gaps_in_this_structure_eV": {"CuInTe2": 1.02, "CuAlTe2": 2.27}, "mixing_energy_meV_per_atom": 1.3, "interaction_parameter_eV_per_shared_site": 0.059, "formation_energy_eV_per_atom": -0.338, "density_g_per_cm3": 5.97, "volume_Å3_per_atom": 29.52, "volume_above_vegards_law_percent": 0.0, "mean_nearest_neighbour_distances_Å": {"In–Te": 2.81, "Al–Te": 2.65}}, "structure": {"cell": {"a": 6.179, "c": 12.371}, "sites": [["Cu", "4a", 0, 0, 0], [{"In": 0.9, "Al": 0.1}, "4b", 0, 0, 0.5], ["Te", "8d", 0.2182, 0.25, 0.125]], "relaxed_in": "r²SCAN+rVV10", "starting_structure": "one between the relaxed CuInTe2 and CuAlTe2, both begun in the structure of CuInTe2, which is a measured one from the Crystallography Open Database"}, "ground_state": {"method": "r²SCAN+rVV10", "program": "dft", "energy_above_hull_meV_per_atom": 1}, "notes_on_the_results": {"notes": ["The gap with spin–orbit coupling is HSE06's, less the 0.18 eV that the coupling takes from r²SCAN+rVV10's gap in this cell.", "The structure is the supercell's average, in CuInTe2's symmetry, and the atoms lie up to 0.16 Å from its sites. A learned potential took the relaxation's first steps, and DFT finished it."]}, "run_times": {"this_property": ["r²SCAN+rVV10 single point, 4 runs (8 atoms): from 10 s (75 k-points) to 15 s (6×6×6 k-mesh) on 4 vCPUs (AMD EPYC), summing to 52 s.", "r²SCAN+rVV10 relaxation (8 atoms, 75 k-points, 5 steps): 15 s on 4 vCPUs (AMD EPYC).", "r²SCAN+rVV10 single point with band energies, 2 runs (8 atoms, 5×5×5 k-mesh): 13 s (bands at 3 k-points) and 25 s (bands at 61 k-points) on 4 vCPUs (AMD EPYC).", "r²SCAN+rVV10+SOC single point with band energies, 2 runs (8 atoms, 75 k-points): 14 s (bands at 9 k-points) and 21 s (with a search for the band edges over many further k-points) on 16 vCPUs.", "The learned potential PET-MAD, first guess at the structure, which DFT may not use (8 atoms): 12 s on 4 vCPUs (AMD EPYC).", "r²SCAN+rVV10 single point, 5 runs (8 atoms): from 13 s (200 k-points) to 21 s (80 k-points) on 4 vCPUs (Intel Xeon), summing to 87 s.", "r²SCAN+rVV10 relaxation, 2 runs (8 atoms): 12 s (32 k-points, 4 steps) and 14 s (75 k-points, 5 steps) on 4 vCPUs (Intel Xeon).", "r²SCAN+rVV10 relaxation (80 atoms, 2×2×2 k-mesh, 5 steps): 2.1 min on 16 vCPUs (Intel Xeon).", "r²SCAN+rVV10 single point with band energies, 4 runs (8 atoms): from 8 s (10 k-points, bands at 3 k-points) to 18 s (75 k-points, bands at 49 k-points) on 4 vCPUs (Intel Xeon), summing to 51 s.", "r²SCAN+rVV10 single point with band energies (80 atoms, 1 k-point, bands at 2 k-points): 16 s on 16 vCPUs (AMD EPYC).", "The learned potential PET-MAD, relaxations of the shaken end members, with the choice of their supercell (80 atoms): 48 s on 4 vCPUs (AMD EPYC).", "HSE06 single point with band energies, 4 runs (8 atoms, bands at 3 k-points): from 10 s to 22 s (both of those: 10 k-points) on 16 vCPUs, summing to 69 s.", "icet and the learned potential PET-MAD, search for a special quasirandom structure, and its relaxation to start DFT from (80 atoms): 33 s on 4 vCPUs (AMD EPYC).", "r²SCAN+rVV10+SOC single point with band energies, 2 runs (8 atoms, 10 k-points, bands at 3 k-points): 22 to 25 s each on 4 vCPUs (Intel Xeon).", "r²SCAN+rVV10+SOC single point with band energies (80 atoms, 1 k-point, bands at 1 k-point): 3.9 min on 16 vCPUs (Intel Xeon).", "HSE06 single point with unfolded bands (80 atoms, 1 k-point, bands at 2 k-points): 42 min on 32 vCPUs (Intel Xeon).", "Together these used 25 vCPU-hours.", "Of these, the runs added for a random alloy's supercell (methods run: r²SCAN+rVV10, a learned potential, HSE06, r²SCAN+rVV10+SOC) used 25 vCPU-hours.", "A calculation may also rest on runs that weren't added for it.", "Its runs, timed or not, include those on its pure end members."]}}